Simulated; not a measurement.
{"formula": "Mn2Ti3O8", "space_group": "C2/m", "property": "electric field gradients and quadrupole couplings", "method": {"name": "r²SCAN+U (U = 1.7 eV on Mn and 1.4 eV on Ti)", "program": "dft", "known_error": "In our tests on 74 crystals, none a known magnet or with a U, 83 quadrupole couplings lay typically 10% from the measured ones, but small ones can be far off, and in four salts with nearly degenerate d orbitals Fe's Mössbauer splittings were mostly 1.6 to 3 times too large."}, "notes": ["The gradients are for atoms at rest. Vzz is the tensor's principal value of largest size. A coupling is the size of eQVzz/h, for the isotope's tabulated quadrupole moment Q (Stone, IAEA, INDC(NDS)-0833, 2021). A site's number counts its element's sites in the structure's order.", "The gradients are those of the magnetic state, whose order, uneven filling of the orbitals or slight distortion can give a site a gradient or an asymmetry that the structure's symmetry forbids. Where it makes a site's atoms differ, the largest is given. An NQR line leaves out the hyperfine field of that order, which would split it.", "The remaining notes are on the crystal's structure and ground state.", "In our tests on oxides of divalent Mn or Ni, the gap in r²SCAN with a U was mostly too narrow, by up to 1.8 eV.", "r²SCAN+U can choose the wrong magnetic order, or give one to a crystal that really has none."], "structure": {"cell": {"a": 10.562, "b": 5.985, "c": 5.001, "beta": 111.04}, "sites": [["Mn", "4i", 0.2795, 0, 0.845], ["Ti", "2a", 0, 0, 0], ["Ti", "4h", 0, 0.2661, 0.5], ["O", "4i", 0.1042, 0, 0.413], ["O", "4i", 0.3953, 0, 0.5705], ["O", "8j", 0.1116, 0.2245, 0.9016]], "relaxed_in": "r²SCAN+U (U = 1.7 eV on Mn and 1.4 eV on Ti)", "starting_structure": "a calculated one from the Alexandria database"}, "values": {"sites": {"Mn": {"Vzz_1e21_V_per_m2": -1.45, "asymmetry": 0.61, "Vzz_axis": "at 50° to its shortest bond (to O)", "isotope": "55Mn", "quadrupole_coupling_size_MHz": 11.6, "highest_NQR_line_MHz": 3.27}, "Ti1": {"Vzz_1e21_V_per_m2": -2.44, "asymmetry": 0.33, "isotope": "49Ti", "quadrupole_coupling_size_MHz": 14.6, "highest_NQR_line_MHz": 3.09}, "Ti2": {"Vzz_1e21_V_per_m2": 3.07, "asymmetry": 0.4, "isotope": "49Ti", "quadrupole_coupling_size_MHz": 18.3, "highest_NQR_line_MHz": 3.87}, "O1": {"Vzz_1e21_V_per_m2": -1.76, "asymmetry": 0.25, "isotope": "17O", "quadrupole_coupling_size_MHz": 1.09, "highest_NQR_line_MHz": 0.323}, "O2": {"Vzz_1e21_V_per_m2": -2.41, "asymmetry": 0.79, "isotope": "17O", "quadrupole_coupling_size_MHz": 1.49, "highest_NQR_line_MHz": 0.408}, "O3": {"Vzz_1e21_V_per_m2": 1.5, "asymmetry": 0.77, "isotope": "17O", "quadrupole_coupling_size_MHz": 0.931, "highest_NQR_line_MHz": 0.256}}}, "ground_state": {"method": "r²SCAN+U", "program": "dft", "energy_above_hull_meV_per_atom": 35, "magnetic_order": "antiferromagnetic"}, "notes_on_the_results": {"notes": ["By Löwdin's projections, Mn's d orbitals hold 5.19 electrons, and dxy + dx²−y² − (dxz + dyz)/2 − dz² is −0.02, with z along the axis of Vzz. These counts move charge from anions to cations, so they compare only between sites with like neighbours, and to about 0.03 electron. A positive imbalance makes Vzz more positive, but uneven p orbitals, which aren't counted, often outweigh it."]}, "run_times": {"this_property": ["r²SCAN+U single point with electric field gradients (26 atoms, 192 k-points, spin-polarised): 41 s on 16 vCPUs (AMD EPYC).", "r²SCAN+U single point (26 atoms, 192 k-points, spin-polarised): 70 s on 16 vCPUs (AMD EPYC).", "Together these used 30 vCPU-minutes."]}}